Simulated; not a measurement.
{"formula": "CdCr2Se4", "space_group": "Fd-3m", "property": "the electronic and static permittivities, Born charges and optical vibrations at Γ", "method": {"name": "the dielectric response, starting from the crystal as relaxed in r²SCAN+D4", "program": "our DFT code", "run_in": "r²SCAN+D4, with HSE06's ε∞", "as_run": ["Our DFT code calculated the vibrations at Γ and the Born charges in r²SCAN+D4, from the forces and the Berry phases with atoms moved, for the relaxed crystal, in its magnetic order. Perturbation theory here doesn't take that functional with spin, so the electronic permittivity is HSE06's, on the same structure. In our tests HSE06's electronic permittivity was 5% below the measured one in MnO, and 7 to 25% below PBEsol+U's in four oxides."], "by_quantity": ["birefringence: HSE06, on the structure from r²SCAN+D4, of the electrons alone, at long wavelengths; in size", "electronic permittivity: HSE06, on the structure from r²SCAN+D4", "refractive index: HSE06, on the structure from r²SCAN+D4, of the electrons alone, at long wavelengths"], "in_general": "Perturbation theory gives the electronic permittivity and, except in most magnets, the Born charges. Where it can't take the ground state's functional, another stands in. Harmonic vibrations give the ions' part. Against measurements, r²SCAN's electronic permittivity was typically 5% off (HSE06's 2%), at worst 31% high or 66% low, and the top frequency 3%. Across 120 crystals, r²SCAN's static permittivity was typically 4% off below 20, and 21% above. Our DFT code gives the electrons' response and force constants. A repeat uses VASP. Our own scripts take slopes where runs give only forces or Berry phases, impose symmetry and sum rules, find the modes, and apply Gonze and Lee's formulas."}, "notes": ["Our DFT code calculated the vibrations at Γ and the Born charges in r²SCAN+D4, from the forces and the Berry phases with atoms moved, for the relaxed crystal, in its magnetic order. Perturbation theory here doesn't take that functional with spin, so the electronic permittivity is HSE06's, on the same structure. In our tests HSE06's electronic permittivity was 5% below the measured one in MnO, and 7 to 25% below PBEsol+U's in four oxides."], "values": {"electronic_permittivity": "8.75 (in HSE06, on the structure from r²SCAN+D4)", "static_permittivity": 11.2, "refractive_index": "2.958 (in HSE06, on the structure from r²SCAN+D4)", "birefringence": "0 (in HSE06, on the structure from r²SCAN+D4)", "lowest_optical_vibration_at_Γ_in_cm⁻¹": "80 (in r²SCAN+D4)", "highest_vibration_at_Γ_without_the_longitudinal_shift_in_cm⁻¹": "294 (in r²SCAN+D4)", "highest_vibration_at_Γ_with_the_longitudinal_shift_in_cm⁻¹": 294}, "structure": {"origin_choice": 2, "cell": {"a": 10.764}, "sites": [["Cd", "8a", 0.125, 0.125, 0.125], ["Cr", "16d", 0.5, 0.5, 0.5], ["Se", "32e", 0.2645, 0.2645, 0.2645]], "relaxed_in": "r²SCAN+D4", "starting_structure": "a measured one from the Crystallography Open Database"}, "notes_on_the_results": {"notes": ["Electronic permittivity ε∞, with the ions held: 8.75. Well below the gap and above the vibrations, the mean gives a refractive index of 2.958.", "Born charges in e, as means over directions: Cd +2.30, Cr +2.01 (principal values +1.22, +1.22 and +3.60), Se −1.58.", "Static permittivity, with the ions free and the cell held: 11.2. Of the 2.48 that the ions add to the mean, 1.45 comes from the vibration at 261 cm⁻¹ (kinetic energy 77% Cr and 23% Se), 0.70 from that at 80 cm⁻¹ (48% Cd, 40% Se and 12% Cr) and 0.24 from that at 190 cm⁻¹ (54% Se, 30% Cd and 16% Cr). The polar vibrations' mean frequency, weighted by what each adds and taken over inverse squares, is 134 cm⁻¹.", "Optical vibrations at Γ, without the longitudinal shift, in cm⁻¹: 80* (×3), 84 (×3), 89 (×3), 139 (×3), 146 (×2), 151 (×2), 167 (×3), 190* (×3), 217, 218 (×3), 233 (×2), 235, 241 (×3), 261* (×3), 287* (×3), 294. Those marked * are infrared-active. The lowest one's kinetic energy is 48% Cd, 40% Se and 12% Cr, and the highest one's 91% Cr. With the field that a long polar wave brings, the polar vibrations reach 291 cm⁻¹ at most, so the highest frequency is still the 294 of one that isn't polar.", "For comparison, the crystal was relaxed again and calculated wholly in PBEsol, with a U of 2.8 eV on Cr, without dispersion forces. Its volume there is the same. That gives a mean electronic permittivity of 11.93 and a static one of 13.8, with the lowest vibration at 77 cm⁻¹."]}, "run_times": {"this_calculation": ["Our DFT code, r²SCAN+D4 finite-difference Γ-point phonons with their ground state (14 atoms, 4×4×4 k-mesh, spin-polarised): 53 s on 16 vCPUs (AMD EPYC).", "Our DFT code, r²SCAN+D4 single point with Berry-phase polarisation, 5 runs (14 atoms, 5×5×5 k-mesh, spin-polarised): 37 s to 2.9 min each on 16 vCPUs, summing to 7.6 min.", "Our DFT code, HSE06 single point (14 atoms, 3×3×3 k-mesh, spin-polarised): 78 s on 16 vCPUs (AMD EPYC).", "Our DFT code, HSE06 DFPT permittivity and Born charges with their ground state (14 atoms, 3×3×3 k-mesh, 6×6×6 k-mesh for the field's response in a reduced basis, 2×2×2 k-mesh for the exact exchange in that response, spin-polarised): 17 min on 32 vCPUs (Intel Xeon).", "Our DFT code, PBEsol+U single point, 14 runs (14 atoms, spin-polarised): from 10 s to 64 s (both of those: 16 k-points, light settings) on 4 vCPUs (Intel Xeon), summing to 8.1 min.", "Our DFT code, PBEsol+U search for the lowest filling of the orbitals, 2 runs (14 atoms, 2×2×2 k-mesh, spin-polarised, light settings): 13 to 19 s each on 4 vCPUs (Intel Xeon).", "Our DFT code, PBEsol+U relaxation (14 atoms, 4×4×4 k-mesh, spin-polarised, 4 steps): 2.5 min on 4 vCPUs (Intel Xeon).", "Our DFT code, PBEsol+U single point with band energies, 2 runs (14 atoms, 5×5×5 k-mesh, spin-polarised): 72 s (bands at 19 k-points) and 99 s (bands at 33 k-points) on 4 vCPUs (Intel Xeon).", "Our DFT code, PBEsol+U DFPT Γ-point phonons, permittivity and Born charges with their ground state (14 atoms, 5×5×5 k-mesh, 10×10×10 k-mesh for the field's response in a reduced basis, spin-polarised): 6.2 min on 32 vCPUs (Intel Xeon).", "Together these used 16 vCPU-hours."]}}